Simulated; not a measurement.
{"formula": "TlCl", "space_group": "Pm-3m", "property": "relaxed structure and ground state", "method": {"name": "LAK", "program": "VASP 6.6.1", "in_general": "The crystal is relaxed with density functional theory in VASP, a plane-wave PAW code, using LAK, a meta-GGA functional, with spin. DFT starts from a learned potential's guess (PET-MAD or PET-OMat) where that lies near the starting structure, and from the starting structure too where the guess goes far. A few collinear magnetic orders are tried wherever a moment survives, and the relaxation keeps the starting symmetry unless such an order lowers it. All this is at 0 K, for perfectly ordered crystals, without zero-point energy, spin–orbit coupling, a Hubbard U or long-range dispersion forces. VASP gives the energies, forces and stresses, and our own optimiser moves the atoms and the cell, with the stress corrected for the finite cutoff.", "caveats": ["Spin–orbit coupling, which is left out, may narrow this gap. In our tests on 202 insulators with thallium, pooled over methods from PBE and r²SCAN to hybrids and G₀W₀, it took 0.15 eV off the gap in the median, and up to 1.0."]}, "structure": {"cell": {"a": 3.916}, "sites": [["Tl", "1a", 0, 0, 0], ["Cl", "1b", 0.5, 0.5, 0.5]], "relaxed_in": "LAK", "starting_structure": "a measured one from the Crystallography Open Database", "before_relaxation": {"space_group": "Pm-3m", "cell": {"a": 3.834}, "sites": [["Tl", "1a", 0, 0, 0], ["Cl", "1b", 0.5, 0.5, 0.5]]}}, "values": {"volume_Å3_per_atom": 30.02, "density_g_per_cm3": 6.63, "formation_energy_eV_per_atom": -1.371, "band_gap_eV": 2.86, "least_direct_gap_eV": 2.86, "magnetic_order": "none"}, "measured": ["Measured at an unlisted temperature: a = 3.834 Å (Wyckoff, Crystal Structures, volume 1, 1963; COD 9008794). That cell is probably in the old kX units, and so may be 0.2% too short. The relaxed volume is 6.5% larger."], "notes_on_the_results": {"notes": ["Relaxed TlCl: space group Pm-3m, 2 atoms in the primitive cell, 30.02 Å³ per atom, 6.63 g/cm³", "Neighbours: Tl has 8 Cl at 3.39 Å [TlCl₈ cube]. Cl has 8 Tl at 3.39 Å. The shortest Tl–Tl distance is 3.92 Å.", "Formation energy: −1.371 eV per atom, from hcp Tl (space group P6_3/mmc) and Cl₂ molecules.", "Magnetism: no moments survive from a start with parallel spins.", "Band gap (LAK): 2.86 eV, direct, at X. Spin–orbit coupling, which is left out, may narrow this gap. In our tests on 202 insulators with thallium, pooled over methods from PBE and r²SCAN to hybrids and G₀W₀, it took 0.15 eV off the gap in the median, and up to 1.0."]}, "run_times": {"this_calculation": ["The learned potential PET-MAD, first guess at the structure, which DFT may not use (2 atoms): 14 s on 4 vCPUs (AMD EPYC).", "VASP, LAK single point (2 atoms, 5×5×5 k-mesh, spin-polarised, light settings): 20 s on 4 vCPUs (AMD EPYC).", "The learned potential PET-OMat, finite-difference Hessian to precondition DFT's relaxation, 2 runs (2 atoms): 9 to 11 s each on 4 vCPUs (AMD EPYC).", "VASP, LAK relaxation, 2 runs (2 atoms): 50 s (5×5×5 k-mesh, 4 steps) and 51 s (500 k-points, 3 steps) on 4 vCPUs (AMD EPYC).", "VASP, LAK single point with band energies (2 atoms, 128 k-points, bands at 49 k-points): 38 s on 4 vCPUs (AMD EPYC).", "Together these used 13 vCPU-minutes."]}}